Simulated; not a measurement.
{"formula": "ScTi", "space_group": "Pmmn", "property": "a calculation that gave no result", "of": {"calculation": "magnetocrystalline anisotropy", "settings": {"functional": "r2SCAN", "self-consistent": false}}, "method": {"name": "magnetocrystalline anisotropy, for the crystal as relaxed in r²SCAN", "program": "dft"}, "notes": ["The remaining notes are on the crystal's structure and ground state.", "r²SCAN can give a metal moments that are too large, or that the real one lacks, and can choose the wrong order."], "caution": "The crystal's structure or ground state is in some doubt; see the notes after the results.", "structure": {"origin_choice": 2, "cell": {"a": 3.112, "b": 4.921, "c": 10.904}, "sites": [["Sc", "2a", 0.25, 0.25, 0.0559], ["Sc", "2b", 0.25, 0.75, 0.2246], ["Ti", "2a", 0.25, 0.25, 0.5314], ["Ti", "2b", 0.25, 0.75, 0.687]], "relaxed_in": "r²SCAN", "starting_structure": "a calculated one from the Open Quantum Materials Database"}, "ground_state": {"method": "r²SCAN", "program": "dft", "energy_above_hull_meV_per_atom": 78, "magnetic_order": "antiferromagnetic"}, "notes_on_the_results": {"notes": ["The anisotropy is not settled, since the spins' response to spin–orbit coupling could not be solved.", "The remaining notes are on the crystal's structure and ground state.", "Another structure of this formula, one from OQMD in space group Pbcm, lies 23 meV per atom below the crystal.", "In its magnetic order, a distortion shifts atoms by up to 0.02 Å, which is averaged out in the structure that is given."]}, "run_times": {"this_calculation": ["r²SCAN single point with force-theorem magnetic anisotropy, stopped by an error (16 atoms, 150 k-points, spin-polarised): 48 s on 16 vCPUs (AMD EPYC)."]}}